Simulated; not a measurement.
{"series": "Ions by the loss of SH from Hf(SH)ₙ, in the gas", "what_changes": "the number of SH ligands, n", "about": "These values are gathered from the members' own records, and the series may have further members that aren't given here. A pair of members is compared in the methods that have both. The methods disagree on it if two put it in opposite orders, each by more than any stated margin, and it's otherwise too close to tell if one is within that margin. Signs are counted likewise. A percentage is null where the mean size is within the margin. Agreement between methods doesn't show that they're right.", "quantities": [{"quantity": "the threshold at 0 K of dissociative attachment, with the electron on what is lost, in eV", "methods_and_checks": ["A threshold is the least energy that an electron has to bring for the parts at rest, with no barrier or resonance calculated, and a negative one means that the step gives out energy. Single points in PySCF, in a triple-zeta basis with diffuse functions (quadruple zeta for CCSD(T)), on ωB97X-D3(BJ) structures, with a shared spin–orbit shift and, unless the value is vertical, zero-point energy. A member may never have been made. Each ion has the lowest form that any start reached. Other isomers weren't searched for, and may lie lower. Thresholds of attachment aren't checked against measurements."], "members": [{"member": "e⁻ + Hf(SH) → Hf + SH⁻", "note": "In the reference determinant of B2GP-PLYP-D3(BJ), Hf(SH) is a mixture of spins (⟨S²⟩ is 0.94, against 0.75 for a pure doublet), which makes B2GP-PLYP-D3(BJ) less sure. One determinant may give only part of the spin–orbit lowering of the free Hf, so thresholds that produce it may be too high.", "ωB97M-V": 1.49, "PBE0-D3(BJ)": 1.6, "r²SCAN-D4": 1.62, "B2GP-PLYP-D3(BJ)": 1.62, "CCSD(T)": 1.56}, {"member": "e⁻ + Hf(SH)2 → Hf(SH) + SH⁻", "note": "In the reference determinant of B2GP-PLYP-D3(BJ), Hf(SH) is a mixture of spins (⟨S²⟩ is 0.94, against 0.75 for a pure doublet), which makes B2GP-PLYP-D3(BJ) less sure.", "ωB97M-V": 1.81, "PBE0-D3(BJ)": 1.9, "r²SCAN-D4": 1.93, "B2GP-PLYP-D3(BJ)": 1.99, "CCSD(T)": 1.86}, {"member": "e⁻ + Hf(SH)3 → Hf(SH)2 + SH⁻", "ωB97M-V": 1.53, "PBE0-D3(BJ)": 1.8, "r²SCAN-D4": 1.92, "B2GP-PLYP-D3(BJ)": 1.72, "CCSD(T)": 1.53}, {"member": "e⁻ + Hf(SH)4 → Hf(SH)3 + SH⁻", "ωB97M-V": 1.86, "PBE0-D3(BJ)": 1.92, "r²SCAN-D4": 1.88, "B2GP-PLYP-D3(BJ)": 2.04, "CCSD(T)": 1.87}], "agreement": {"margin": 0.05, "all methods": {"on_each_member's_sign": {"agree": 4, "disagree": 0}, "on_each_pair's_order": {"agree": 2, "disagree": 0, "too_close_to_tell": 4}}, "PBE0-D3(BJ) against ωB97M-V": {"on_each_member's_sign": {"agree": 4, "disagree": 0}, "on_each_pair's_order": {"agree": 4, "disagree": 0, "too_close_to_tell": 2}, "mean_difference": 0.132, "mean_absolute_difference_as_percent_of_the_mean_size": 7.9, "mean_absolute_difference_in_changes_between_members_as_percent_of_their_mean_size": 46.8}, "r²SCAN-D4 against ωB97M-V": {"on_each_member's_sign": {"agree": 4, "disagree": 0}, "on_each_pair's_order": {"agree": 2, "disagree": 0, "too_close_to_tell": 4}, "mean_difference": 0.165, "mean_absolute_difference_as_percent_of_the_mean_size": 9.9, "mean_absolute_difference_in_changes_between_members_as_percent_of_their_mean_size": 80.6}, "B2GP-PLYP-D3(BJ) against ωB97M-V": {"on_each_member's_sign": {"agree": 4, "disagree": 0}, "on_each_pair's_order": {"agree": 4, "disagree": 0, "too_close_to_tell": 2}, "mean_difference": 0.17, "mean_absolute_difference_as_percent_of_the_mean_size": 10.2, "mean_absolute_difference_in_changes_between_members_as_percent_of_their_mean_size": 12.9}, "CCSD(T) against ωB97M-V": {"on_each_member's_sign": {"agree": 4, "disagree": 0}, "on_each_pair's_order": {"agree": 4, "disagree": 0, "too_close_to_tell": 2}, "mean_difference": 0.0325, "mean_absolute_difference_as_percent_of_the_mean_size": 1.9, "mean_absolute_difference_in_changes_between_members_as_percent_of_their_mean_size": 18.0}}}, {"quantity": "the threshold at 0 K of dissociative ionisation, in eV", "methods_and_checks": ["A threshold is the least energy that an electron has to bring for the parts at rest, with no barrier or resonance calculated, and a negative one means that the step gives out energy. Single points in PySCF, in a triple-zeta basis with diffuse functions (quadruple zeta for CCSD(T)), on ωB97X-D3(BJ) structures, with a shared spin–orbit shift and, unless the value is vertical, zero-point energy. A member may never have been made. Each ion has the lowest form that any start reached. Other isomers weren't searched for, and may lie lower. The check that follows covers only the members that are marked as within it. On 16 measured thresholds of dissociative ionisation (of halomethanes, three hydrides and three carbonyls), ωB97M-V is off by a mean of 0.25 eV (2.1%), which passes the limit of 3% that was set beforehand, as do its trends."], "members": [{"member": "e⁻ + Hf(SH) → Hf⁺ + SH + 2 e⁻", "note": "In the reference determinant of B2GP-PLYP-D3(BJ), Hf(SH) is a mixture of spins (⟨S²⟩ is 0.94, against 0.75 for a pure doublet), which makes B2GP-PLYP-D3(BJ) less sure. In ωB97M-V, Hf⁺ is a mixture of spins (⟨S²⟩ is 0.91, against 0.75 for a pure doublet), and no energy is corrected for that. Its own record has more doubts.", "ωB97M-V": 10.22, "PBE0-D3(BJ)": 10.36, "r²SCAN-D4": 10.37, "B2GP-PLYP-D3(BJ)": 10.29, "CCSD(T)": 10.24}, {"member": "e⁻ + Hf(SH)2 → Hf(SH)⁺ + SH + 2 e⁻", "note": "In ωB97M-V, Hf(SH)⁺ is a mixture of spins (⟨S²⟩ is 0.34, against 0.00 for a pure singlet), and no energy is corrected for that.", "ωB97M-V": 10.76, "PBE0-D3(BJ)": 10.72, "r²SCAN-D4": 10.71, "B2GP-PLYP-D3(BJ)": 10.82, "CCSD(T)": 10.86}, {"member": "e⁻ + Hf(SH)3 → Hf(SH)2⁺ + SH + 2 e⁻", "ωB97M-V": 11.02, "PBE0-D3(BJ)": 10.94, "r²SCAN-D4": 11.0, "B2GP-PLYP-D3(BJ)": 10.94, "CCSD(T)": 11.05}, {"member": "e⁻ + Hf(SH)4 → Hf(SH)3⁺ + SH + 2 e⁻", "ωB97M-V": 11.11, "PBE0-D3(BJ)": 11.03, "r²SCAN-D4": 11.04, "B2GP-PLYP-D3(BJ)": 11.11, "CCSD(T)": 11.09}], "agreement": {"margin": 0.05, "all methods": {"on_each_member's_sign": {"agree": 4, "disagree": 0}, "on_each_pair's_order": {"agree": 5, "disagree": 0, "too_close_to_tell": 1}}, "PBE0-D3(BJ) against ωB97M-V": {"on_each_member's_sign": {"agree": 4, "disagree": 0}, "on_each_pair's_order": {"agree": 6, "disagree": 0}, "mean_difference": -0.015, "mean_absolute_difference_as_percent_of_the_mean_size": 0.8, "mean_absolute_difference_in_changes_between_members_as_percent_of_their_mean_size": 23.9}, "r²SCAN-D4 against ωB97M-V": {"on_each_member's_sign": {"agree": 4, "disagree": 0}, "on_each_pair's_order": {"agree": 5, "disagree": 0, "too_close_to_tell": 1}, "mean_difference": 0.0025, "mean_absolute_difference_as_percent_of_the_mean_size": 0.7, "mean_absolute_difference_in_changes_between_members_as_percent_of_their_mean_size": 23.5}, "B2GP-PLYP-D3(BJ) against ωB97M-V": {"on_each_member's_sign": {"agree": 4, "disagree": 0}, "on_each_pair's_order": {"agree": 6, "disagree": 0}, "mean_difference": 0.0125, "mean_absolute_difference_as_percent_of_the_mean_size": 0.5, "mean_absolute_difference_in_changes_between_members_as_percent_of_their_mean_size": 17.4}, "CCSD(T) against ωB97M-V": {"on_each_member's_sign": {"agree": 4, "disagree": 0}, "on_each_pair's_order": {"agree": 5, "disagree": 0, "too_close_to_tell": 1}, "mean_difference": 0.0325, "mean_absolute_difference_as_percent_of_the_mean_size": 0.4, "mean_absolute_difference_in_changes_between_members_as_percent_of_their_mean_size": 12.6}}}, {"quantity": "the threshold at 0 K of dissociative attachment, with the electron on what remains, in eV", "methods_and_checks": ["A threshold is the least energy that an electron has to bring for the parts at rest, with no barrier or resonance calculated, and a negative one means that the step gives out energy. Single points in PySCF, in a triple-zeta basis with diffuse functions (quadruple zeta for CCSD(T)), on ωB97X-D3(BJ) structures, with a shared spin–orbit shift and, unless the value is vertical, zero-point energy. A member may never have been made. Each ion has the lowest form that any start reached. Other isomers weren't searched for, and may lie lower. Thresholds of attachment aren't checked against measurements."], "members": [{"member": "e⁻ + Hf(SH)2 → Hf(SH)⁻ (rearranged) + SH", "note": "Hf(SH)⁻ has 1 stretched or broken S–H bond (3.62 Å) and 1 new Hf–H contact at a bonding distance (1.92 Å). So this value isn't comparable with an intact ion's.", "ωB97M-V": 1.42, "PBE0-D3(BJ)": 1.38, "r²SCAN-D4": 1.25, "B2GP-PLYP-D3(BJ)": 1.34, "CCSD(T)": 1.17}, {"member": "e⁻ + Hf(SH)3 → Hf(SH)2⁻ + SH", "ωB97M-V": 2.66, "PBE0-D3(BJ)": 2.79, "r²SCAN-D4": 2.91, "B2GP-PLYP-D3(BJ)": 2.71, "CCSD(T)": 2.62}, {"member": "e⁻ + Hf(SH)4 → Hf(SH)3⁻ (rearranged) + SH", "note": "Hf(SH)3⁻ has 1 stretched or broken S–H bond (3.37 Å) and 1 new Hf–H contact at a bonding distance (1.89 Å). So this value isn't comparable with an intact ion's.", "ωB97M-V": 0.59, "PBE0-D3(BJ)": 0.67, "r²SCAN-D4": 0.61, "B2GP-PLYP-D3(BJ)": 0.61, "CCSD(T)": 0.48}], "agreement": {"margin": 0.05, "all methods": {"on_each_member's_sign": {"agree": 3, "disagree": 0}, "on_each_pair's_order": {"agree": 3, "disagree": 0}}, "PBE0-D3(BJ) against ωB97M-V": {"on_each_member's_sign": {"agree": 3, "disagree": 0}, "on_each_pair's_order": {"agree": 3, "disagree": 0}, "mean_difference": 0.0567, "mean_absolute_difference_as_percent_of_the_mean_size": 5.4, "mean_absolute_difference_in_changes_between_members_as_percent_of_their_mean_size": 8.2}, "r²SCAN-D4 against ωB97M-V": {"on_each_member's_sign": {"agree": 3, "disagree": 0}, "on_each_pair's_order": {"agree": 3, "disagree": 0}, "mean_difference": 0.0333, "mean_absolute_difference_as_percent_of_the_mean_size": 9.4, "mean_absolute_difference_in_changes_between_members_as_percent_of_their_mean_size": 20.3}, "B2GP-PLYP-D3(BJ) against ωB97M-V": {"on_each_member's_sign": {"agree": 3, "disagree": 0}, "on_each_pair's_order": {"agree": 3, "disagree": 0}, "mean_difference": -0.00333, "mean_absolute_difference_as_percent_of_the_mean_size": 3.2, "mean_absolute_difference_in_changes_between_members_as_percent_of_their_mean_size": 6.3}, "CCSD(T) against ωB97M-V": {"on_each_member's_sign": {"agree": 3, "disagree": 0}, "on_each_pair's_order": {"agree": 3, "disagree": 0}, "mean_difference": -0.133, "mean_absolute_difference_as_percent_of_the_mean_size": 8.6, "mean_absolute_difference_in_changes_between_members_as_percent_of_their_mean_size": 10.1}}}]}